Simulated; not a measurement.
{"film": "Ir", "face": "Ir(100)", "precursor": "Ir(CH2CHCH2)(CO)3", "co_reactants": ["H2O"], "about": "A calculated cycle of thermal atomic layer deposition (ALD), in growth on one face of the film itself, so it says nothing of nucleation on another material. Its values are calculated, and use a measurement only where they say so. The precursor and the process may never have been tried, and volatility wasn't calculated. * marks an adsorbed species, (g) a gas and (s) a solid. Formulas show which atoms are joined, and no multiple bonds.", "caveat": "In rev-vdW-DF2's tests of this slab with Cl, CO and an adatom, a finer k-mesh than the energies' moved an energy of adsorption by up to 0.009 eV (0.5%), a wider cell (where the site was the same) by 0.02 eV (0.9%), and more held layers by 0.06 eV (3.3%), where the percentages are of those energies' mean size. This face is as it was cut. A real clean Ir(100) takes on a denser, nearly hexagonal top layer, which many adsorbates undo, and which wasn't calculated.", "series": ["Thermal ALD on Ir(100) with H2O, in which the metal's precursor changes", "Thermal ALD on Ir(100) from Ir(CH2CHCH2)(CO)3, in which the co-reactant changes", "Thermal ALD from Ir(CH2CHCH2)(CO)3 and H2O, in which the film or its face changes"], "conditions": "Ir(CH2CHCH2)(CO)3 at 10 Pa for 2 s, then H2O at 100 Pa for 10 s, each followed by 5 s in vacuum.", "method": {"slab": "The slab was cut from the crystal at rev-vdW-DF2's lattice (a = 3.859 Å), and is 7.7 Å thick, with its lowest 60% of atoms held. In rev-vdW-DF2 its surface energy is 22% above that of the lowest face that was tried, (111).", "dft": "Plane-wave PAW DFT in our DFT code. Each adsorbed fragment and each step was calculated alone on a slab about 11 to 14 Å wide. Learned potentials proposed poses and paths, and rev-vdW-DF2 gave the structures and the adsorbates' harmonic vibrations. r²SCAN+rVV10, optB88-vdW and RPBE are single points on those. optB88-vdW is close kin to rev-vdW-DF2, so their agreement shows little. RPBE has no dispersion, and can leave a molecule unbound on those structures, which acts as a false barrier to its landing, so its kinetics means little for bulky precursors.", "network": "The steps were listed by rule: the loss of each ligand, the scissions of small fragments, chosen transfers of H and of ligands, and the ways to volatile products. A step outside that list may be faster. A metal complex or silane that any of our cycles doses is taken only in the pose in which it lands, even where a step makes it on the face. Some have a form that is lower by 0.2 to about 2 eV, so such a step can be far too slow. A larger ligand breaks down only by the one or two routes that a rough search with the learned potential PET-MAD found easiest, and takes H in one order. That choice matters: for one Ru precursor, adding other cycles' carbon fragments cut the growth 7 to 600 times, and the precursor's own deposition thousands of times.", "rates": "Harmonic transition-state theory, on the adsorbates' own modes less a saddle's lowest, with those under 50 cm⁻¹ raised to that, and ideal gases with their full entropy. There's no tunnelling, and equivalent paths count once. Diffusion and a molecule's landing in its adsorbed state are assumed to have no barrier. An atom joins or leaves a solid, with no barrier, as a bare adatom. On a flat face a lone one usually lies well above the solid, so the last ligand may leave more easily at a real step or island. A metal atom can also do so with one of the face's O, as at a kink, and in a further run with one halogen. Either can give etching, which may or may not be real. Where DFT's layers of a compound film's own elements, or of Al or Zn, gather into islands, atoms also pass straight between those and the solids, which can speed etching as well as growth, though a step's values are a lone adatom's. Other atoms first have to leave theirs.", "simulation": "Our own mean-field rate equations, with 15 sites a nm² and nothing fitted to measurements, ran from the clean face for up to 100 cycles. Residues can go on building up for thousands, so even a growth that isn't marked as still changing may later fall, or stop. By-products never return, one with a metal, Si or B but no C or H leaves no faster than its vapour pressure in that functional allows (where it isn't also a reactant, and the calculated solids and 100 Pa of O2 can make it up; RPBE's is often many powers of ten above the others', and can give false etching), and the face keeps its structure. In a cycle, residues stay on top and block the face, and a solid that their chemical potentials favour is only noted. The precursor was also run by itself, on the steps that all its cycles on this face share, and once more with its metal's carbides, nitrides, oxides and phosphides free to grow and one atomic layer of the film within reach. Any carbon of its own can also become graphite, with no barrier, in a third such run, and in no other. In those three its own O, and its N except on a nitride, are crowded as its other fragments are. No other solid has a surface of its own, so the model can miss the growth of an oxide that ends a real window. The cycles ended sooner only where they repeated exactly, or were very slow to integrate. Any others are marked as still changing if their deposit varied by over 5% plus 0.005 atoms a nm² in the last 30, unless they swing. A swing's mean can depend on the time steps. Bare foreign adatoms that are under 1e-20 a site name no solid, unless the face also holds islands of them, or bare carbon chains.", "crowding": "A fragment's binding weakens as in DFT's layers of it, or of one with the same two or more atoms other than H, and steeply beyond the densest, which a small cell can make too sharp for a large ligand. Any other, and NH3, is raised by the layer's spreading pressure times its van der Waals footprint, and if it's volatile by at most its binding. Any attraction in DFT's layers is left out, unless single atoms gather into islands. A gas with a calculated vapour pressure counts as volatile above 1e-4 Pa, a sharp switch that can itself start or stop the growth. Only this cycle's own layers lend their curves, so another cycle on this face may crowd the same fragment differently. A molecule that may lie on top of the layer takes almost no room, so one that evaporates slowly can pile up past a layer. A metal complex's saddle is raised as its reactants are, and any other by the mean of its two sides. There are no hydrogen bonds between unlike species, so NH3 and H2O are hindered too much. In 5678 of our rev-vdW-DF2 calculations of a fragment or a saddle in a layer of another, made after this rule was chosen, the mean rise was 0.52 eV, and 0.80 eV by this rule, whose mean error was 0.50 eV (77% of the rises' mean size). 40% of those layers were of O, CO, Cl or F, and 75% on pure metals. A full layer can jam, since a step's products need their whole size in it, which can give a false lack of growth. Growth can be very sensitive to those sizes: making one residue 7% smaller cut one cycle's a hundredfold, and giving fragments that differ only in H their own sizes, in place of one, moved some onsets by over 200 K, in several functionals alike. The model also assumes that H crowds only H, that bare metal atoms crowd only each other, that a co-reactant's own O, N, halogen, Si, B, Al or Zn species crowd only each other (but for O beside a halide or oxide precursor), and that all the rest crowd each other. In DFT's layers those groups do crowd each other. The assumption stands in for a real layer's defects and for reactions on top of it, so the groups' amounts can add up to more than a real face holds. One further run has a single group. Where a layer was calculated in two cells, and its lone fragment binds more strongly in the wider one than in the narrower, that gain is left out, as is any smaller repulsion."}, "checks_against_measurements": ["This model missed our pass mark against published processes (70% of each outcome right, and temperatures within 50 K, better than guessing their median and 75% in order). So did an earlier version, whose cases guided its changes. It ran at its own doses, on flat faces, and is fitted to no case, but wasn't built blind to any. Growth counted, self-limited or not, at any temperature that the paper tried, unless one foreign solid stayed favoured. The figures are rev-vdW-DF2's. Its new cases are too few for a pass. Of 6 processes that grew the metal, it grew it in 3, but all of those are just old cases with one more dose. In 6 that grew an oxide or a nitride, it grew no metal, but nothing else either. For 7 precursors, its temperatures of decomposition were a mean 219 K from the published ones (42% of the absolute temperature; +162 K with its sign), or 120 K (23%; +40 K) if their carbon can become graphite, against 85 K for guessing their median. Many of the published ones are only upper bounds, and one is disputed. On the old cases, which are no test of the changes, it grew the metal in 19 of the 24 that did (RPBE in 4, and rev-vdW-DF2 in 2 if every adsorbate crowds every other), and wrongly in 3 of the 11 that didn't. It was off by 78 K (16%; +58 K) in 18 lowest reported temperatures of growth, against 47 K for guessing, and by 267 K (50%; +255 K) in 8 of decomposition, or 126 K (24%; +37 K) with graphite, against 86 K. Temperatures outside 50 to 650 °C count as those ends, and without graphite 9 of the 15 precursors didn't decompose below 650 °C. Most of the processes that grew the metal burn the ligands of Ru, Rh or Ir, and none confirms the model's growth from a chloride, or of a silicide or an aluminide.", "The model also missed our pass mark on published processes for Co, Cu, Ni, Pt, W and four nitrides, with no silicide or aluminide among them. They were listed beforehand, but the model was then changed after runs on closely related cycles, and a few weren't calculated. In rev-vdW-DF2 it grew the metal in 13 of 15 that did (7 if every adsorbate crowds every other, and 4 in RPBE), though two of those were only a Cu precursor's own decomposition. The count stayed at 13 until more of nitrogen's steps were added, which made it 14, but that came after these results had been seen, so the gain is no test. It grew the metal in just 2 of 12 more that had been set aside as poorer tests. It grew a conducting nitride in 2 of 10 that did, and only from 450 °C. Of 28 that gave an oxide, another nitride or nothing, it wrongly grew the conductor in 11 (4 with that crowding), and nothing in 14. With O₂ or O₃ as the only co-reactant, all 12 processes of Co, Cu, Ni and W really gave oxides, but it gave the metal in 7. It was off by a mean 122 K (23% of the absolute temperature; +89 K with its sign) in 11 lowest reported temperatures of growth, most of all on the nitrides, against 79 K for guessing their median. In 11 temperatures of decomposition, many only bounds and none on Cu or Ni, it was off by 264 K (51%; +264 K), or 135 K (26%; +84 K) with graphite, against 66 K. Those figures count as 650 °C the 2 that didn't grow below that, and the 7 that didn't decompose (1 with graphite).", "Against the tabulated enthalpies of 26 whole reactions of 12 precursors (halides, carbonyls and RuO₄), for each molecule of precursor, the mean absolute error was 1.57 eV (47% of the mean size) in rev-vdW-DF2, 1.59 (47%) in r²SCAN+rVV10, 1.94 (57%) in optB88-vdW and 1.76 (52%) in RPBE. Every one was too far uphill in every method, so the methods' spread doesn't show this error. VASP repeated three of them in all but RPBE, and was a further 0.05 to 0.36 eV uphill (2% to 13% of the error). In rev-vdW-DF2, 93 differences between them of over 0.3 eV (5.1 on average) were 15% off, and 95% had the right sign. So rev-vdW-DF2 missed our pass mark (0.5 eV and 15%). For 3 that burn two precursors' ligands, the mean absolute error was 5.53 eV (8.9% of the mean size) in rev-vdW-DF2, 4.46 (7.1%) in r²SCAN+rVV10, 5.67 (9.1%) in optB88-vdW and 4.88 (7.8%) in RPBE. So rev-vdW-DF2 missed our pass mark (the same).", "Against 15 barriers of small molecules on Ru, Rh, Ir and NiAl, derived from measurements (three are those of functionals that match molecular beams, one of them RPBE), the mean absolute error was 0.41 eV (46% of the mean size) in rev-vdW-DF2, 0.50 (55%) in r²SCAN+rVV10, 0.35 (39%) in optB88-vdW and 0.16 (18%) in RPBE. On average rev-vdW-DF2 put the 7 from the gas 0.56 eV (77%) too low, the 5 splittings on the surface 0.29 eV (31%) too low and the 3 recombinations 0.28 eV (22%) too high. In rev-vdW-DF2, 29 differences between them of over 0.2 eV (0.87 on average) were 58% off, and 86% had the right sign. So rev-vdW-DF2 missed our pass mark (0.2 eV and 25%, with differences under 50% off and 85% right in sign). RPBE met it. Trends between faces are barely tested. No measured case had a halogen, a precursor or a large ligand, or was on Mo or a silicide.", "Against 9 binding energies of H, O and small molecules on Ru, Rh and Ir, derived from measurements, the mean absolute error was 0.33 eV (29% of the mean size) in rev-vdW-DF2, 0.49 (43%) in r²SCAN+rVV10, 0.33 (29%) in optB88-vdW and 0.29 (25%) in RPBE. In rev-vdW-DF2, all of them were too strong. RPBE's error is mostly that of NH₃ and two alkanes, which it binds too weakly or not at all. In rev-vdW-DF2, 7 differences between them of over 0.2 eV (0.61 on average) were 25% off, and 100% had the right sign. So rev-vdW-DF2 missed our pass mark (0.2 eV and 25%, with differences under 50% off and 85% right in sign). Trends between faces are barely tested. No measured case had a halogen, a precursor or a large ligand, or was on Mo or a compound."], "this_network": {"fragments": 48, "steps": {"with a saddle": 72, "with an estimated top": 2, "dropped, since a fragment of theirs falls apart by itself": 1, "left out for want of a value": 1}, "layers": 11, "left_out": ["C2H5* → CH3* + CH2*"]}, "how_steps_are_given": "Each functional's list is the reaction energy and the barrier (electronic, in eV), and log10 of the rate constant per second at 200, 300 and 400 °C. All are for the bare face, and count from reactants that lie apart, so crowding changes them. A rate is the constant times each reactant's coverage, and a landing's is for one site at its dose's pressure. The bonds and the prefactor are rev-vdW-DF2's, and the prefactor goes with the electronic barrier at 300 °C. The lists of fastest steps rank only scissions, chosen transfers and desorption, and not additions or most other reverse steps, which may be faster.", "cycle": {"simulation": "rev-vdW-DF2's at 250 °C", "outcome": "self-limited growth", "its last cycle's balance for each Ir atom, to two figures, without traces but with side reactions, which an endless supply of gas can make huge": "Ir(CH2CHCH2)(CO)3(g) + 6.2 H2O(g) → Ir(s) + 3.7 CO2(g) + 0.26 C2H2(g) + 1.8 CO(g) + 8.4 H2(g)", "doubt": "For its gases to leave at 250 °C, the model's crowding has to weaken their binding: C2H2's by at least 1.8 eV. On a real face they may stay, or react in another way.", "route": "One closed route along that cycle's net flows, for one unit of Ir. Others run beside it, so its net reaction needn't be the balance.", "net": {"reaction": "Ir(CH2CHCH2)(CO)3(g) + 9 H2O(g) → Ir(s) + 6 CO2(g) + 23/2 H2(g)", "electronic energy, and free energy at 200, 300 and 400 °C with each gas at 1 bar, in eV": {"rev-vdW-DF2": [2.2, -3.32, -4.05, -4.82], "r²SCAN+rVV10": [3.05, -2.46, -3.2, -3.96], "optB88-vdW": [1.85, -3.67, -4.4, -5.17], "RPBE": [2.19, -3.33, -4.06, -4.83]}, "agreement": "The functionals agree on the sign at 300 °C, where they differ by up to 1.20 eV, or 31% of its mean size.", "by_other_methods": {"about": "Enthalpy at 298 K, partly from measurement. The gases and the solid's free atoms are in each method, in Gaussians, with rev-vdW-DF2's vibrations. The atoms condense by their elements' measured enthalpies of sublimation (CRC Handbook, 2000), and a compound forms from its elements in rev-vdW-DF2. It has no spin–orbit coupling, whose lowering of a heavy atom would put deposition further downhill. No rate or simulation uses it. Against the tabulated enthalpies of 12 reductions of gaseous halides and oxides by H₂, the mean absolute error was 0.46 eV (20% of the mean size) in ωB97M-V, 0.55 (23%) in ωB97M(2) and 0.35 (15%) in CCSD(T). So ωB97M-V missed our pass mark (0.5 eV and 15%). On the 26 reactions by which the slabs' methods were checked, the mean absolute error was 0.72 eV (21% of the mean size) in ωB97M-V, 0.85 (25%) in ωB97M(2) and 0.32 (9.4%) in CCSD(T). On the 3 that burn ligands, the mean absolute error was 1.68 eV (2.7% of the mean size) in ωB97M-V, 1.68 (2.7%) in ωB97M(2) and 0.32 (2.1%) in CCSD(T) (on the 1 that gave a value). No scored case had Rh or Ir.", "enthalpy_at_25_°C_eV": {"CCSD(T)": 2.47, "ωB97M-V": 2.12, "ωB97M(2)": 2.63}}}, "doses": [{"dose": "Ir(CH2CHCH2)(CO)3", "sum": "Ir(CH2CHCH2)(CO)3(g) + 3 O* → Ir(s) + 3 CO2(g) + 2 H2(g) + CHC* + C*", "steps": [{"step": "Ir(CH2CHCH2)(CO)3(g) → Ir(CH2CHCH2)(CO)3*", "rev-vdW-DF2": [-5.11, 0.0, 3.7, 3.6, 3.6], "r²SCAN+rVV10": [-5.78, 0.0, 3.7, 3.6, 3.6], "optB88-vdW": [-5.0, 0.0, 3.7, 3.6, 3.6], "RPBE": [-2.99, 0.0, 3.7, 3.6, 3.6]}, {"step": "Ir(CH2CHCH2)(CO)3* → Ir(CH2CHCH)(CO)3* + H*", "rev-vdW-DF2": [-0.47, 0.5, 9.5, 10.1, 10.5], "r²SCAN+rVV10": [-0.56, 0.44, 10.2, 10.7, 11.0], "optB88-vdW": [-0.38, 0.66, 7.9, 8.8, 9.4], "RPBE": [-0.38, 0.63, 8.1, 9.0, 9.6], "bonds_at_the_saddle": "C–H 1.45 Å", "log10_prefactor": 14.5}, {"step": "Ir(CH2CHCH)(CO)3* → Ir(CO)3* + CH2CHCH*", "rev-vdW-DF2": [-0.39, 0.14, 11.3, 11.6, 11.7], "r²SCAN+rVV10": [-0.52, 0.13, 11.4, 11.6, 11.8], "optB88-vdW": [-0.35, 0.13, 11.3, 11.6, 11.8], "RPBE": [-0.43, 0.12, 11.5, 11.8, 11.9], "bonds_at_the_saddle": "Ir–C 2.59 Å", "log10_prefactor": 12.8}, {"step": "Ir(CO)3* → Ir(CO)2* + CO*", "rev-vdW-DF2": [-0.24, 0.15, 11.9, 12.1, 12.4], "r²SCAN+rVV10": [-0.27, 0.14, 11.9, 12.2, 12.4], "optB88-vdW": [-0.3, 0.1, 12.4, 12.6, 12.7], "RPBE": [-0.46, 0.02, 13.0, 13.1, 13.1], "bonds_at_the_saddle": "Ir–C 2.49 Å", "log10_prefactor": 13.5}, {"step": "Ir(CO)2* → Ir(CO)* + CO*", "note": "Its top is the highest of several saddles.", "rev-vdW-DF2": [-0.19, 0.08, 11.7, 11.9, 11.9], "r²SCAN+rVV10": [-0.24, 0.09, 11.7, 11.8, 11.9], "optB88-vdW": [-0.21, 0.1, 11.6, 11.7, 11.8], "RPBE": [-0.19, 0.19, 10.6, 11.0, 11.2], "bonds_at_the_saddle": "Ir–C 2.16 Å", "log10_prefactor": 12.6}, {"step": "CH2CHCH* → CHCHCH* + H*", "rev-vdW-DF2": [-0.57, 0.08, 12.8, 12.9, 12.9], "r²SCAN+rVV10": [-0.63, 0.07, 13.0, 13.0, 13.0], "optB88-vdW": [-0.56, 0.1, 12.6, 12.7, 12.7], "RPBE": [-0.53, 0.1, 12.6, 12.7, 12.8], "bonds_at_the_saddle": "C–H 1.47 Å", "log10_prefactor": 13.6}, {"step": "CHCHCH* → C2H2* + CH*", "rev-vdW-DF2": [-0.63, 0.96, 3.3, 5.0, 6.2], "r²SCAN+rVV10": [-0.71, 0.93, 3.6, 5.2, 6.4], "optB88-vdW": [-0.52, 1.0, 2.8, 4.6, 5.9], "RPBE": [-0.61, 0.99, 3.0, 4.8, 6.0], "bonds_at_the_saddle": "C–C 2.02 Å", "log10_prefactor": 13.4}, {"step": "Ir(CO)* → Ir* + CO*", "rev-vdW-DF2": [-0.05, 0.49, 7.5, 8.4, 9.0], "r²SCAN+rVV10": [-0.08, 0.48, 7.6, 8.4, 9.0], "optB88-vdW": [-0.08, 0.49, 7.5, 8.3, 9.0], "RPBE": [0.03, 0.63, 6.0, 7.1, 7.9], "bonds_at_the_saddle": "Ir–C 2.40 Å", "log10_prefactor": 12.6}, {"step": "C2H2* → CHC* + H*", "rev-vdW-DF2": [0.21, 0.94, 4.5, 6.1, 7.2], "r²SCAN+rVV10": [0.11, 0.92, 4.7, 6.2, 7.3], "optB88-vdW": [0.27, 1.0, 3.9, 5.6, 6.8], "RPBE": [0.26, 0.98, 4.1, 5.7, 6.9], "bonds_at_the_saddle": "C–H 1.47 Å", "log10_prefactor": 14.3}, {"step": "CO* + O* → CO2*", "times": "3", "rev-vdW-DF2": [0.86, 0.95, 2.3, 4.0, 5.2], "r²SCAN+rVV10": [0.84, 1.04, 1.4, 3.3, 4.6], "optB88-vdW": [0.95, 1.0, 1.4, 3.2, 4.5], "RPBE": [1.14, 1.14, -0.6, 1.6, 3.1], "bonds_at_the_saddle": "C–O 1.71 Å", "log10_prefactor": 12.4}, {"step": "CO2* → CO2(g)", "times": "3", "rev-vdW-DF2": [0.3, 0.3, 13.0, 13.1, 13.1], "r²SCAN+rVV10": [0.59, 0.59, 10.5, 11.6, 12.3], "optB88-vdW": [0.24, 0.24, 13.0, 13.1, 13.1], "RPBE": [-0.64, 0.0, 13.0, 13.1, 13.1], "log10_prefactor": 15.7}, {"step": "CH* → C* + H*", "rev-vdW-DF2": [0.09, 1.03, 3.5, 5.2, 6.5], "r²SCAN+rVV10": [0.01, 1.06, 3.3, 5.0, 6.3], "optB88-vdW": [0.13, 1.09, 2.9, 4.8, 6.1], "RPBE": [0.14, 1.08, 3.0, 4.8, 6.1], "bonds_at_the_saddle": "C–H 1.46 Å", "log10_prefactor": 14.3}, {"step": "2 H* → H2*, with no saddle by assumption", "times": "2", "note": "Many starts of H2* fell apart as they relaxed on the learned potential PET-MAD, so the simulation lets it split and rejoin with no saddle, beside any path that has one. DFT didn't test that.", "reaction_energy_eV": {"rev-vdW-DF2": 1.24, "r²SCAN+rVV10": 1.51, "optB88-vdW": 1.13, "RPBE": 1.04}}, {"step": "H2* → H2(g)", "times": "2", "rev-vdW-DF2": [0.05, 0.05, 11.7, 11.6, 11.6], "r²SCAN+rVV10": [0.07, 0.07, 11.5, 11.5, 11.4], "optB88-vdW": [0.06, 0.06, 11.5, 11.5, 11.5], "RPBE": [-0.03, 0.0, 12.6, 12.3, 12.2], "log10_prefactor": 12.1}, {"step": "Ir* → Ir(s)", "reaction_energy_eV": {"rev-vdW-DF2": -0.85, "r²SCAN+rVV10": -0.91, "optB88-vdW": -0.74, "RPBE": -0.7}}]}, {"dose": "H2O", "sum": "9 H2O(g) + CHC* + C* → 3 CO2(g) + 19/2 H2(g) + 3 O*", "steps": [{"step": "H2O(g) → H2O*", "times": "9", "rev-vdW-DF2": [-0.56, 0.0, 5.3, 5.2, 5.2], "r²SCAN+rVV10": [-0.72, 0.0, 5.3, 5.2, 5.2], "optB88-vdW": [-0.56, 0.0, 5.3, 5.2, 5.2], "RPBE": [-0.14, 0.0, 4.3, 4.3, 4.3]}, {"step": "CO2* → CO2(g)", "times": "3", "values": "as above"}, {"step": "C2H2* → 2 CH*", "rev-vdW-DF2": [-0.46, 1.28, 0.3, 2.6, 4.2], "r²SCAN+rVV10": [-0.61, 1.28, 0.4, 2.7, 4.3], "optB88-vdW": [-0.34, 1.27, 0.4, 2.7, 4.3], "RPBE": [-0.44, 1.28, 0.3, 2.6, 4.2], "bonds_at_the_saddle": "C–C 2.02 Å", "log10_prefactor": 13.9}, {"step": "HCO* → CO* + H*", "times": "3", "rev-vdW-DF2": [-0.87, 0.71, 7.1, 8.4, 9.3], "r²SCAN+rVV10": [-0.95, 0.84, 5.7, 7.2, 8.3], "optB88-vdW": [-0.91, 0.65, 7.7, 8.9, 9.7], "RPBE": [-1.19, 0.41, 10.3, 11.0, 11.5], "bonds_at_the_saddle": "C–H 1.17 Å", "log10_prefactor": 14.6}, {"step": "CHC* + H* → C2H2*", "rev-vdW-DF2": [-0.21, 0.73, 5.1, 6.5, 7.4], "r²SCAN+rVV10": [-0.11, 0.81, 4.2, 5.8, 6.8], "optB88-vdW": [-0.27, 0.73, 5.1, 6.5, 7.4], "RPBE": [-0.26, 0.72, 5.2, 6.6, 7.5], "bonds_at_the_saddle": "C–H 1.47 Å", "log10_prefactor": 12.9}, {"step": "C* + H* → CH*", "rev-vdW-DF2": [-0.09, 0.95, 3.2, 4.9, 6.2], "r²SCAN+rVV10": [-0.01, 1.04, 2.1, 4.1, 5.5], "optB88-vdW": [-0.13, 0.96, 3.1, 4.9, 6.1], "RPBE": [-0.14, 0.94, 3.3, 5.0, 6.2], "bonds_at_the_saddle": "C–H 1.46 Å", "log10_prefactor": 13.3}, {"step": "2 H* → H2*, with no saddle by assumption", "times": "19/2", "values": "as above"}, {"step": "H2* → H2(g)", "times": "19/2", "values": "as above"}, {"step": "CO* + O* → CO2*", "times": "3", "values": "as above"}, {"step": "H2O* + O* → 2 OH*", "times": "9", "rev-vdW-DF2": [-0.47, 0.0, 13.0, 13.1, 13.1], "r²SCAN+rVV10": [-0.59, 0.0, 13.0, 13.1, 13.1], "optB88-vdW": [-0.47, 0.0, 13.0, 13.1, 13.0], "RPBE": [-0.35, 0.0, 12.8, 12.4, 12.2], "bonds_at_the_saddle": "O–H 1.22 Å, H–O 1.22 Å", "log10_prefactor": 13.1}, {"step": "OH* → H* + O*", "times": "18", "rev-vdW-DF2": [0.02, 0.84, 6.2, 7.4, 8.3], "r²SCAN+rVV10": [0.02, 0.94, 5.1, 6.5, 7.5], "optB88-vdW": [0.04, 0.9, 5.6, 6.9, 7.9], "RPBE": [0.07, 0.91, 5.4, 6.8, 7.7], "bonds_at_the_saddle": "O–H 1.40 Å", "log10_prefactor": 14.8}, {"step": "CH* + O* → HCO*", "times": "3", "rev-vdW-DF2": [0.26, 0.91, 2.9, 4.6, 5.8], "r²SCAN+rVV10": [0.32, 1.0, 1.9, 3.8, 5.1], "optB88-vdW": [0.23, 0.84, 3.7, 5.2, 6.3], "RPBE": [0.28, 0.93, 2.7, 4.4, 5.7], "bonds_at_the_saddle": "C–O 1.99 Å", "log10_prefactor": 12.6}]}]}, "competing_reactions": {"fastest_steps_of_each_reactant_and_ligand": {"Ir(CH2CHCH2)(CO)3*": [{"step": "Ir(CH2CHCH2)(CO)3* → Ir(CH2CHCH2)(CO)* + 2 CO*, with no saddle by assumption", "note": "Many starts of Ir(CH2CHCH2)(CO)3* fell apart as they relaxed on the learned potential PET-MAD, so the simulation lets it split and rejoin with no saddle, beside any path that has one. DFT didn't test that.", "reaction_energy_eV": {"rev-vdW-DF2": -0.91, "r²SCAN+rVV10": -1.05, "optB88-vdW": -0.92, "RPBE": -1.1}}, {"step": "Ir(CH2CHCH2)(CO)3* → Ir(CH2CHCH2)(CO)2* + CO*", "rev-vdW-DF2": [-0.4, 0.08, 12.3, 12.4, 12.5], "r²SCAN+rVV10": [-0.45, 0.06, 12.5, 12.6, 12.7], "optB88-vdW": [-0.43, 0.07, 12.4, 12.5, 12.6], "RPBE": [-0.59, 0.04, 12.7, 12.7, 12.8], "bonds_at_the_saddle": "Ir–C 2.50 Å", "log10_prefactor": 13.1}, {"step": "Ir(CH2CHCH2)(CO)3* → Ir(CH2CHCH)(CO)3* + H*", "values": "as above"}, {"step": "Ir(CH2CHCH2)(CO)3* → Ir(CH2CHCH2)(CO)3(g)", "rev-vdW-DF2": [5.11, 5.11, -34.2, -24.8, -18.2], "r²SCAN+rVV10": [5.78, 5.78, -41.3, -30.7, -23.2], "optB88-vdW": [5.0, 5.0, -33.0, -23.8, -17.4], "RPBE": [2.99, 2.99, -11.7, -6.2, -2.4], "log10_prefactor": 20.1}], "H2O*": [{"step": "H2O* + O* → 2 OH*", "values": "as above"}, {"step": "H2O* → H2O(g)", "rev-vdW-DF2": [0.56, 0.56, 9.5, 10.3, 10.9], "r²SCAN+rVV10": [0.72, 0.72, 7.8, 9.0, 9.7], "optB88-vdW": [0.56, 0.56, 9.5, 10.3, 10.9], "RPBE": [0.14, 0.14, 13.0, 13.1, 13.1], "log10_prefactor": 15.3}, {"step": "H2O* → OH* + H*", "rev-vdW-DF2": [-0.44, 0.7, 6.1, 7.1, 7.8], "r²SCAN+rVV10": [-0.57, 0.77, 5.3, 6.5, 7.2], "optB88-vdW": [-0.43, 0.71, 5.9, 7.0, 7.7], "RPBE": [-0.27, 0.77, 5.3, 6.4, 7.2], "bonds_at_the_saddle": "O–H 1.46 Å", "log10_prefactor": 13.2}], "CH2CHCH2*": [{"step": "CH2CHCH2* → CH2CHCH* + H*", "rev-vdW-DF2": [-0.36, 0.31, 10.9, 11.3, 11.6], "r²SCAN+rVV10": [-0.56, 0.23, 11.8, 12.0, 12.2], "optB88-vdW": [-0.23, 0.39, 10.0, 10.6, 11.0], "RPBE": [-0.2, 0.38, 10.1, 10.7, 11.0], "bonds_at_the_saddle": "C–H 1.51 Å", "log10_prefactor": 14.0}], "CO*": [{"step": "CO* → CO(g)", "rev-vdW-DF2": [2.24, 2.24, -7.5, -3.5, -0.7], "r²SCAN+rVV10": [2.48, 2.48, -10.0, -5.6, -2.5], "optB88-vdW": [2.2, 2.2, -7.1, -3.2, -0.4], "RPBE": [1.87, 1.87, -3.6, -0.3, 2.0], "log10_prefactor": 16.2}, {"step": "CO* → C* + O*", "rev-vdW-DF2": [0.7, 2.12, -10.3, -6.5, -3.8], "r²SCAN+rVV10": [0.64, 2.19, -11.0, -7.1, -4.3], "optB88-vdW": [0.81, 2.15, -10.7, -6.8, -4.0], "RPBE": [1.04, 2.48, -14.2, -9.7, -6.5], "bonds_at_the_saddle": "C–O 2.00 Å", "log10_prefactor": 12.1}]}, "the_precursor_alone": {"about": "One dose and purge of the precursor on the clean face at 400 °C, in rev-vdW-DF2's simulation.", "gases_given_off_less_taken_up_per_nm2": {"CO(g)": 230, "C2H2(g)": 110, "H2(g)": 80, "Ir(CH2CHCH2)(CO)3(g)": -76}, "left_on_each_nm2": {"C*": 3.4, "CHC*": 1.9, "C2*": 1.5}, "doubt": "For its gases to leave at 400 °C, the model's crowding has to weaken their binding: C2H2's by at least 1.2 eV. On a real face they may stay, or react in another way.", "one_of_its_routes": "Ir(CH2CHCH2)(CO)3(g) → Ir(s) + 3/2 C2H2(g) + 3 CO(g) + H2(g)", "steps": [{"step": "Ir(CH2CHCH2)(CO)3(g) → Ir(CH2CHCH2)(CO)3*", "values": "as above"}, {"step": "Ir(CH2CHCH2)(CO)3* → Ir(CH2CHCH)(CO)3* + H*", "values": "as above"}, {"step": "Ir(CH2CHCH)(CO)3* → Ir(CO)3* + CH2CHCH*", "values": "as above"}, {"step": "Ir(CO)3* → Ir(CO)2* + CO*", "values": "as above"}, {"step": "Ir(CO)2* → Ir(CO)* + CO*", "values": "as above"}, {"step": "CH2CHCH* → CHCHCH* + H*", "values": "as above"}, {"step": "CHCHCH* → C2H2* + CH*", "values": "as above"}, {"step": "Ir(CO)* → Ir* + CO*", "values": "as above"}, {"step": "CO* → CO(g)", "times": "3", "values": "as above"}, {"step": "CH* → C* + H*", "times": "1/2", "values": "as above"}, {"step": "CH* + C* → CHC*", "times": "1/2", "rev-vdW-DF2": [0.58, 1.93, -7.6, -4.0, -1.4], "r²SCAN+rVV10": [0.71, 2.06, -8.9, -5.1, -2.4], "optB88-vdW": [0.47, 1.88, -7.0, -3.5, -1.0], "RPBE": [0.56, 1.91, -7.3, -3.8, -1.3], "bonds_at_the_saddle": "C–C 1.95 Å", "log10_prefactor": 13.0}, {"step": "CHC* + H* → C2H2*", "times": "1/2", "values": "as above"}, {"step": "C2H2* → C2H2(g)", "times": "3/2", "rev-vdW-DF2": [3.71, 3.71, -21.8, -15.0, -10.3], "r²SCAN+rVV10": [4.03, 4.03, -25.2, -17.8, -12.7], "optB88-vdW": [3.55, 3.55, -20.1, -13.6, -9.0], "RPBE": [2.96, 2.96, -13.8, -8.4, -4.6], "log10_prefactor": 17.6}, {"step": "2 H* → H2*, with no saddle by assumption", "values": "as above"}, {"step": "H2* → H2(g)", "values": "as above"}, {"step": "Ir* → Ir(s)", "values": "as above"}]}, "by_thermodynamics": {"about": "Each reactant's most favourable overall reaction by itself or with the film, whatever its rate, among the calculated solids and this network's gases, by rev-vdW-DF2's free energy at 300 °C.", "Ir(CH2CHCH2)(CO)3": {"reaction": "Ir(CH2CHCH2)(CO)3(g) → Ir(s) + 13/4 C(s) + 3/2 CO2(g) + 5/4 CH4(g)", "electronic energy, and free energy at 200, 300 and 400 °C with each gas at 1 bar, in eV": {"rev-vdW-DF2": [-3.53, -4.22, -4.36, -4.49], "r²SCAN+rVV10": [-3.64, -4.33, -4.47, -4.6], "optB88-vdW": [-3.45, -4.14, -4.28, -4.41], "RPBE": [-2.73, -3.43, -3.56, -3.69]}, "agreement": "The functionals agree on the sign at 300 °C, where they differ by up to 0.91 eV, or 22% of its mean size."}, "H2O": "none"}, "decomposition_in_the_gas": {"method": "Single points in Gaussian bases in our DFT code, on PBE0-D3(BJ) structures, for the single steps that a search with the learned potential OrbMol-v2 found likeliest. Saddles have transition-state theory's rates, and bonds that break without one a ceiling, from rejoining at every collision. The rates are for 10 Pa of the vapour in 100 Pa of N2, and are forward ones alone, so less is lost where the products rejoin. Surfaces, chains and routes of several steps aren't counted, and can be far faster. Against 5 measured rates of silanes' and aluminium alkyls' eliminations at high pressure, the rates were off by a mean factor of 18.1 in ωB97M-V, 19.8 in PBE0-D3(BJ) and 86.0 in r²SCAN-D4. As free-energy barriers, in ωB97M-V, 8 differences between them of over 0.2 eV (0.68 on average) were 29% off, and 100% had the right sign. So ωB97M-V missed our pass mark (tenfold, with differences under 50% off and 85% right in sign). No transition metal's rate was checked, nor the slowing at low pressure. These rates aren't in the simulation.", "Ir(CH2CHCH2)(CO)3": {"fastest_at_400_°C": "Ir(CH2CHCH2)(CO)3 → Ir(CH2CHCH2)(CO)2 + CO", "log10 of a ceiling on the calculated channels' forward rate per second at 200, 300 and 400 °C": {"ωB97M-V": [6.3, 6.6, 6.7], "PBE0-D3(BJ)": [5.6, 6.2, 6.6], "r²SCAN-D4": [5.3, 6.1, 6.5], "ωB97M(2)": [5.9, 6.4, 6.7], "CCSD(T)": [6.3, 6.7, 6.7]}}, "H2O": {"fastest_at_400_°C": "H2O → OH + H", "log10 of a ceiling on the calculated channels' forward rate per second at 200, 300 and 400 °C": {"ωB97M-V": [-45.4, -36.0, -29.4], "PBE0-D3(BJ)": [-44.1, -35.0, -28.5], "r²SCAN-D4": [-44.1, -34.9, -28.5], "ωB97M(2)": [-45.7, -36.3, -29.6], "CCSD(T)": [-45.7, -36.3, -29.6]}}}}, "simulated_growth": {"about": "Simulated every 25 °C. Growth is the metal's atoms a nm² in the last cycle, and counts from 0.15. It's unlimited, as in chemical vapour deposition, if it's over 30 or if a dose of the precursor by itself still deposits over a quarter as much after 200 to 1,900 s of it, on the shared steps, which lack any traps or routes that this cycle's add. That deposit may then still be changing, by tenfold or more. What one reactant deposits otherwise is named at about that share, and etching is a net loss of the metal. Such rates assume an endless supply of gas. Self-limited growth needn't be saturated, since the cycle may clear the residues that stop a reactant by itself. A window is where growth is self-limited, the metal's share of the deposit is within 9 at.% of the film's, the precursor doesn't go on depositing with its residues, and no foreign solid is named. One is named only if it's favoured at the end of every dose (in unlimited growth, of the precursor's), among the elements and the incomplete set of compounds, nearly all binary, that were calculated. The face also has to hold over one atom a nm² of each of its foreign elements, even if only in whole ligands, so a solid may be favoured within a window too. Of several, the one that gains most for each of its atoms is named, though another may be more stable. All four functionals put every checked deposition from a halide, a carbonyl or RuO4 too far uphill, by about half of its enthalpy's mean size, so a lack of growth, or etching, may be false even where they agree.", "doubt": "As the precursor lands, a ligand already lets go of much of its hold on the metal, so its binding includes that, and its first barriers aren't those of the whole molecule. Whether a search finds such a form is partly chance, and can make similar precursors' binding differ by over 2 eV. The precursor's carbon has no sink in the model's main runs, so any that stays shuts the face, and limits the growth by assumption. A lack of deposition by the precursor alone, or a window's upper end, is therefore no sign that it's stable. In the other limit, if its carbon can also become graphite with no barrier, which may be too easy, the precursor alone first goes on depositing at 175 °C in rev-vdW-DF2. Only bare C atoms and chains become graphite, so any other fragments can jam the face, and delay that by over 100 K. Growth counts as self-limited at 225 °C in optB88-vdW, though it's unlimited at a lower temperature. Only thresholds tell the two apart, so it may still rise in step with the dose. Whether rev-vdW-DF2 has a window rests on which adsorbates are assumed to crowd each other.", "rev-vdW-DF2": {"°C": [100, 150, 200, 250, 300, 350, 400], "Ir in a cycle": [0, 0.06, 0.65, 4.9, 6.9, 21, 75], "Ir from the precursor alone, with no sink for its carbon": [0, 0, 0.014, 0.17, 2.3, 17, 73], "Ir from the precursor alone, if its residues can form solids, and its carbon graphite, with no barrier": [0, 0.14, 5.9, 38, 440, 3800, 25000], "C left in broken ligands by its first dose": [15, 15, 13, 12, 12, 12, 10], "at_150_°C_where_the_cycles_give_no_growth": {"left_on_each_nm2": {"CHC*": 6.7, "O*": 5.9}, "most_limiting_step": "H2* → H2(g), in the dose and purge of H2O. Its barrier on the bare face is 0.05 eV. Made ten times faster both ways, it raises the growth a few cycles later from 0.06 to 0.13, the most of 19 tried that pile up no residue. Over the last 20 of 200 more cycles the mean growth is 0.13 with that haste, and 0.06 without."}}, "r²SCAN+rVV10": {"outcomes": {"50 °C": "self-limited growth", "75 to 200 °C": "no growth of Ir, with solid C favoured", "225 °C": "self-limited growth, with solid C favoured", "250 to 300 °C": "self-limited growth", "325 to 650 °C": "unlimited growth, with solid C favoured"}, "°C": [100, 150, 200, 250, 300, 350, 400], "Ir in a cycle": [0, 0, 0.028, 4.9, 5.7, 11, 45], "Ir from the precursor alone, with no sink for its carbon": [0, 0, 0.008, 0.048, 0.66, 6.9, 44], "Ir from the precursor alone, if its residues can form solids, and its carbon graphite, with no barrier": [0, 0.038, 4.1, 18, 200, 1800, 11000], "earlier_cycles_that_did_grow_where_the_last_doesn't,_if_ten_or_more": {"75 °C": 13}, "C left in broken ligands by its first dose": [9.3, 15, 14, 13, 13, 12, 12]}, "optB88-vdW": {"outcomes": {"50 to 150 °C": "no growth of Ir, with solid C favoured", "175 to 200 °C": "unlimited growth, with solid C favoured", "225 °C": "self-limited growth", "250 to 650 °C": "unlimited growth, with solid C favoured"}, "°C": [100, 150, 200, 250, 300, 350, 400], "Ir in a cycle": [0, 0.027, 0.9, 7.1, 22, 63, 180], "Ir from the precursor alone, with no sink for its carbon": [0, 0, 0.23, 3.1, 20, 63, 180], "Ir from the precursor alone, if its residues can form solids, and its carbon graphite, with no barrier": [0, 0.051, 5.2, 20, 230, 2200, 14000], "still_changing_in_the_last_cycle": "150 °C", "C left in broken ligands by its first dose": [15, 15, 14, 12, 12, 11, 9.3], "at_150_°C_where_the_cycles_give_no_growth": {"left_on_each_nm2": {"O*": 7.4, "CCO*": 7.1, "CHCHCH*": 1.4, "CHC*": 0.15}, "most_limiting_step": "CCO* → CO* + C*, in the dose and purge of H2O. Its barrier on the bare face is 0.65 eV. Made ten times faster both ways, it raises the growth a few cycles later from 0.025 to 0.04, the most of 1 tried that pile up no residue. Over the last 20 of 200 more cycles the mean growth is 0.038 with that haste, and 0.0065 without."}}, "RPBE": {"outcomes": {"50 to 175 °C": "no growth of Ir, with solid C favoured", "200 °C": "self-limited growth, with solid C favoured", "225 to 650 °C": "self-limited growth"}, "°C": [100, 150, 200, 250, 300, 350, 400], "Ir in a cycle": [0.013, 0.015, 0.55, 3.6, 4.2, 4.2, 3.8], "Ir from the precursor alone, with no sink for its carbon": [0, 0, 0.0063, 0.0071, 0, 0, 0], "Ir from the precursor alone, if its residues can form solids, and its carbon graphite, with no barrier": [0.029, 0.2, 6.5, 57, 630, 5000, 28000], "still_changing_in_the_last_cycle": "100 °C", "earlier_cycles_that_did_grow_where_the_last_doesn't,_if_ten_or_more": {"175 °C": 10}, "C left in broken ligands by its first dose": [11, 11, 9.8, 9.8, 8.2, 6.9, 7.0], "at_175_°C_where_the_cycles_give_no_growth": {"left_on_each_nm2": {"CHC*": 6.2, "O*": 5.0, "C*": 0.17, "C2*": 0.08}, "most_limiting_step": "C2* + O* → CCO*, in the dose and purge of Ir(CH2CHCH2)(CO)3. Its barrier on the bare face is 1.52 eV. Made ten times faster both ways, it raises the growth a few cycles later from 0.13 to 0.36, the most of 24 tried that pile up no residue. Over the last 20 of 200 more cycles the mean growth is 0.37 with that haste, and 0.13 without."}}, "rev-vdW-DF2, if every adsorbate crowds every other": {"50 to 225 °C": "no growth of Ir, with solid C favoured", "250 to 650 °C": "unlimited growth, with solid C favoured"}}, "one_simulated_cycle": {"about": "Cycle 3 of rev-vdW-DF2's simulation at 250 °C, on each nm². Only the largest amounts are given.", "doses": [{"dose": "Ir(CH2CHCH2)(CO)3", "gases_given_off_less_taken_up": {"CO(g)": 8.8, "H2(g)": 7.3, "CO2(g)": 6.0, "Ir(CH2CHCH2)(CO)3(g)": -4.9, "H2O(g)": 1.6, "C2H2(g)": 1.3}, "left_after_its_purge": {"CHC*": 4.2, "C*": 3.6, "CCO*": 0.13}}, {"dose": "H2O", "gases_given_off_less_taken_up": {"H2(g)": 34, "H2O(g)": -32, "CO2(g)": 12, "CO(g)": 0.009}, "left_after_its_purge": {"O*": 7.7}}]}, "simulated_window_up_to_400_°C": {"rev-vdW-DF2": "225 to 275 °C", "r²SCAN+rVV10": "50 and 250 to 300 °C", "optB88-vdW": "225 °C", "RPBE": "225 to 400 °C", "agreement": "All have one, but no temperature is in all of them.", "rev-vdW-DF2, if every adsorbate crowds every other": "none", "rev-vdW-DF2, if the steps whose tops weren't found have no barrier": "225 to 275 °C", "what the precursor's own deposition leaves of each window if its carbon can also become graphite with no barrier": {"rev-vdW-DF2": "none", "r²SCAN+rVV10": "50 °C", "optB88-vdW": "none", "RPBE": "none"}, "caveat": "Within rev-vdW-DF2's window, a long dose of the precursor by itself favours solid C. It might go on decomposing on that solid, which the model can't show, so a real window may end far lower.", "solids_within_a_cycle": "At 250 °C rev-vdW-DF2 favours solid C after Ir(CH2CHCH2)(CO)3, by 1.40 eV an atom. The model keeps such atoms on top, for another dose to remove, so a real film may be less pure, or that solid.", "self-limited growth, without the window's other conditions": {"rev-vdW-DF2": "175 to 275 °C", "r²SCAN+rVV10": "50 and 225 to 300 °C", "optB88-vdW": "225 °C", "RPBE": "200 to 400 °C"}}}